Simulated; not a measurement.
{"formula": "C19H15FeNO3", "space_group": "P-1", "property": "relaxed structure and formation energy", "method": {"name": "r²SCAN+rVV10", "program": "dft", "known_error": "On molecular and organic crystals with hydrogen in our tests, none with a Hubbard U, it put 14 formation energies 0.1 eV per atom below their measured enthalpies, and made volumes 5% too small, on average. Its competing phases and elements may have used any of our builds. Put on one zero, their energies agreed within 0.13 meV per atom in nine of ten, but about one magnetic run in fifty ended in another state."}, "notes": ["The hull is built from a list of measured and predicted phases of these elements, in the same method. Most of those were relaxed by a learned potential and then loosely by DFT, which in a few left the potential's cell as it was.", "In our tests the cohesive energies of 22 transition metals missed by 0.4 eV per atom on average, and a compound carries its elements' errors in proportion.", "The formation energy leaves out zero-point energy, which matters with so much hydrogen.", "The cohesive energy is relative to free atoms, and not to free molecules.", "An organic compound can lie far above the hull and still keep, since its bonds change only over high barriers.", "The groups are judged by their atoms' distances, and leave out bonds to metals.", "A label such as H1 counts that element's sites, in the structure's order.", "The formation energy is relative to N₂ molecules, H₂ molecules, ferromagnetic bcc Fe, graphite and O₂ molecules.", "Our list of phases has no other structure of this formula, so none was compared."], "caution": "Some of these results are doubtful; see the notes after them.", "values": {"formation_energy_eV_per_atom": -0.031, "energy_above_hull_meV_per_atom": 317, "cohesive_energy_eV_per_atom": 5.15, "band_gap_eV": 1.27, "gap_is_direct": false, "least_direct_gap_eV": 1.28, "density_g_per_cm3": 1.65, "volume_Å3_per_atom": 9.33, "magnetic_order": "none", "covalent_groups_of_non_metals_per_formula_unit": {"C14H10NO3": 1, "C5H5": 1}, "dimensions_of_bonding": 0, "is_polar": false, "nearest_neighbours_Å": {"H–C": 1.08, "N–O": 1.23, "C–O": 1.24, "C–C": 1.34, "Fe–C": 2.01}, "neighbours": {"N": "2 O at 1.23 Å (123° apart) and 1 C at 1.46 Å", "H1, H2, H3, H4, H5, H6, H7, H8, H9, H10, H11, H12, H13, H14 and H15": "1 C at 1.08 to 1.09 Å", "Fe": "10 C at 2.01 to 2.05 Å", "C1, C4, C5, C6, C12, C14, C15, C17 and C19": "1 H at 1.08 Å, 2 C at 1.42 to 1.44 Å (C–C–C 108°) and 1 Fe at 2.02 to 2.05 Å", "C2": "3 C (1 at 1.40, 1 at 1.41 and 1 at 1.45 Å)", "C3, C7, C9, C11, C16 and C18": "1 H at 1.08 to 1.09 Å and 2 C at 1.34 to 1.47 Å (C–C–C 118 to 125°)", "C8": "2 C at 1.39 Å and 1 N at 1.46 Å", "C10": "3 C (2 at 1.44 and 1 at 1.47 Å) and 1 Fe at 2.01 Å", "C13": "1 O at 1.24 Å and 2 C at 1.47 Å", "O1 and O2": "1 N at 1.23 Å", "O3": "1 C at 1.24 Å"}, "lowest_mixture_of_other_formulas": [{"formula": "C", "share_of_atoms": 0.432}, {"formula": "CH4", "space_group": "I-43m", "share_of_atoms": 0.278, "formation_energy_eV_per_atom": -0.258, "structure_is_from": "the Materials Project"}, {"formula": "NH3·H2O", "space_group": "Pbca", "share_of_atoms": 0.179, "formation_energy_eV_per_atom": -0.675}, {"formula": "Fe3O4", "space_group": "Fd-3m", "share_of_atoms": 0.06, "formation_energy_eV_per_atom": -1.677, "structure_is_from": "the Materials Project"}, {"formula": "H2O", "space_group": "R-3", "share_of_atoms": 0.051, "formation_energy_eV_per_atom": -1.067, "structure_is_from": "the Materials Project"}], "energy_above_that_mixture_meV_per_atom": 317}, "structure": {"cell": {"a": 5.777, "b": 10.577, "c": 12.338, "alpha": 77.98, "beta": 81.91, "gamma": 83.93}, "sites": [["N", "2i", 0.0619, 0.1259, 0.0469], ["H", "2i", 0.0342, 0.2922, 0.8151], ["H", "2i", 0.045, 0.7666, 0.5397], ["H", "2i", 0.0625, 0.4305, 0.6025], ["H", "2i", 0.0993, 0.551, 0.9091], ["H", "2i", 0.1448, 0.6856, 0.6987], ["H", "2i", 0.2142, 0.937, 0.7617], ["H", "2i", 0.3247, 0.0414, 0.5738], ["H", "2i", 0.3165, 0.828, 0.4182], ["H", "2i", 0.3582, 0.4334, 0.0083], ["H", "2i", 0.3751, 0.4702, 0.4366], ["H", "2i", 0.3288, 0.4498, 0.7483], ["H", "2i", 0.4143, 0.698, 0.0972], ["H", "2i", 0.3956, 0.1261, 0.7481], ["H", "2i", 0.4004, 0.7093, 0.8308], ["H", "2i", 0.4917, 0.02, 0.0798], ["Fe", "2i", 0.236, 0.4702, 0.2301], ["C", "2i", 0.0183, 0.3276, 0.2469], ["C", "2i", 0.0266, 0.9383, 0.3397], ["C", "2i", 0.0368, 0.9806, 0.7582], ["C", "2i", 0.0418, 0.3971, 0.1347], ["C", "2i", 0.0956, 0.5852, 0.3399], ["C", "2i", 0.1094, 0.6578, 0.2281], ["C", "2i", 0.1248, 0.1825, 0.4731], ["C", "2i", 0.1315, 0.0448, 0.1498], ["C", "2i", 0.1539, 0.0942, 0.5667], ["C", "2i", 0.2493, 0.2754, 0.2731], ["C", "2i", 0.2614, 0.8882, 0.3423], ["C", "2i", 0.284, 0.3891, 0.091], ["C", "2i", 0.3167, 0.208, 0.3818], ["C", "2i", 0.3276, 0.5343, 0.3613], ["C", "2i", 0.349, 0.6518, 0.1807], ["C", "2i", 0.3635, 0.9959, 0.1518], ["C", "2i", 0.4127, 0.3146, 0.1758], ["C", "2i", 0.4257, 0.916, 0.2494], ["C", "2i", 0.4843, 0.5755, 0.2629], ["O", "2i", 0.1475, 0.8409, 0.9575], ["O", "2i", 0.2155, 0.1562, 0.9688], ["O", "2i", 0.4755, 0.8256, 0.606]], "relaxed_in": "r²SCAN+rVV10", "before_relaxation": {"source": "a measured one from the Crystallography Open Database", "space_group": "P-1", "cell": {"a": 5.869, "b": 10.864, "c": 12.619, "alpha": 77.04, "beta": 81.56, "gamma": 83.56}, "sites": [["N", "2i", 0.0581, 0.124, 0.0534], ["H", "2i", 0.0151, 0.3021, 0.8068], ["H", "2i", 0.0198, 0.7706, 0.5327], ["H", "2i", 0.041, 0.4268, 0.6128], ["H", "2i", 0.0803, 0.5589, 0.8997], ["H", "2i", 0.122, 0.6812, 0.7037], ["H", "2i", 0.186, 0.9459, 0.7561], ["H", "2i", 0.2918, 0.0499, 0.5683], ["H", "2i", 0.3072, 0.8342, 0.4059], ["H", "2i", 0.3406, 0.4267, 0.0248], ["H", "2i", 0.3604, 0.4838, 0.4245], ["H", "2i", 0.366, 0.4456, 0.7465], ["H", "2i", 0.3982, 0.6887, 0.1112], ["H", "2i", 0.4289, 0.121, 0.7482], ["H", "2i", 0.4377, 0.7035, 0.8275], ["H", "2i", 0.465, 0.0133, 0.0933], ["Fe", "2i", 0.2308, 0.4701, 0.2314], ["C", "2i", 0.0152, 0.329, 0.2492], ["C", "2i", 0.0307, 0.9369, 0.3416], ["C", "2i", 0.0351, 0.9822, 0.7538], ["C", "2i", 0.0394, 0.3981, 0.1382], ["C", "2i", 0.0932, 0.5845, 0.338], ["C", "2i", 0.1083, 0.6552, 0.2285], ["C", "2i", 0.1221, 0.1825, 0.4733], ["C", "2i", 0.1309, 0.0427, 0.1548], ["C", "2i", 0.1479, 0.095, 0.5641], ["C", "2i", 0.2434, 0.2779, 0.2746], ["C", "2i", 0.2608, 0.8867, 0.3425], ["C", "2i", 0.278, 0.39, 0.0954], ["C", "2i", 0.3099, 0.208, 0.3817], ["C", "2i", 0.3201, 0.5342, 0.359], ["C", "2i", 0.3411, 0.6497, 0.1821], ["C", "2i", 0.3572, 0.9937, 0.1551], ["C", "2i", 0.4033, 0.3164, 0.1789], ["C", "2i", 0.4195, 0.9144, 0.2501], ["C", "2i", 0.475, 0.574, 0.2625], ["O", "2i", 0.1462, 0.8394, 0.9485], ["O", "2i", 0.2073, 0.1516, 0.9749], ["O", "2i", 0.4877, 0.8271, 0.6069]]}}, "measured": ["Measured at an unlisted temperature: a = 5.869 Å, b = 10.864 Å, c = 12.619 Å, α = 77.04°, β = 81.56° and γ = 83.56° (Liu et al., Acta Crystallographica E, 2008; COD 2219672). The relaxed volume is 5.8% smaller. In the measured cell, the relaxed fractional coordinates put every atom but H within 0.12 Å of its measured place, and every H within 0.23 Å. A measured place of H is often rough, above all where it was found with X-rays, which hardly see H and put it too near the atom that it is bonded to."], "notes_on_the_results": {"notes": ["DFT reaches this structure both by itself and after a learned potential has taken the relaxation's first steps. No distortion of lower symmetry was looked for, except any that an order of spins or orbitals brings, so the crystal may be unstable against one.", "Its volume ends 6% smaller than in the measured structure from which it began. The calculation leaves out thermal and zero-point expansion.", "The strongest bonds, judged by their lengths, form separate FeC₁₉O₃NH₁₅ groups, and the shortest contact between those is H–H at 2.09 Å. Between atoms other than H it is C–O at 3.14 Å.", "No moments survive from a start with parallel spins.", "The band gap is indirect, from the zone-boundary point k = (0.5, 0, 0) to a point near k = (0.37, 0.42, 0.5). The least direct gap lies at a point near k = (0.4, 0.42, 0.42). Here k is in the reciprocal axes of the conventional cell.", "In our tests on crystals of molecules, so narrow a gap in r²SCAN+rVV10 was typically 40 to 50% narrower than HSE06's."]}, "run_times": {"relaxation_and_ground_state": ["The learned potential PET-OMat, first guess at the structure, which DFT may not use (78 atoms): 59 s on 4 vCPUs (AMD EPYC).", "r²SCAN+rVV10 single point, 2 runs (78 atoms, spin-polarised): 16 s (12 k-points) and 31 s (16 k-points) on 16 vCPUs.", "r²SCAN+rVV10 relaxation, 5 runs (78 atoms): from 10 s (16 k-points, 2 steps) to 40 s (12 k-points, 14 steps) on 16 vCPUs (AMD EPYC), summing to 1.9 min.", "r²SCAN+rVV10 single point with band energies, 2 runs (78 atoms, 16 k-points): 21 s (bands at 62 k-points) and 41 s (bands at 53 k-points) on 16 vCPUs.", "Together these used 64 vCPU-minutes."]}}